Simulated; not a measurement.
{"formula": "Co4N", "space_group": "Pm-3m", "property": "core-level shift in X-ray photoemission", "of": {"line": "Co 2p", "reference": "CoTe₂, in space group 164"}, "method": {"name": "r²SCAN without spin–orbit coupling, with a core electron lifted to the Fermi level on one atom in a supercell of 80 atoms, and the valence electrons relaxed (ΔSCF). Our own script subtracts the reference crystal's result", "program": "VASP 6.6.1", "known_error": "Our only tests on magnets were ten lines of Fe, Co, Ni, NiO, Co₃Sn₂S₂, CuBi₂O₄ and VN (to which r²SCAN gives moments), of which divalent Cu's lay 1.5 eV below the measured one, and the others from 0.7 below to 0.4 above, while in ionic oxides without moments most lines were about 1 eV too high."}, "notes": ["The sites of Co are numbered as the structure lists them, and a value without a site is the mean over its atoms.", "A positive shift is a higher binding energy than the reference's. The initial-state part is from the level's depth in the ground state, and the screening part is positive where the hole is screened less well than in the reference. Satellites, vibrations and surfaces are left out.", "The level's depth is from the crystal's own cell, and the screening part from two runs of the supercell with the same settings, with the hole and without. There the hole's atom is a species of its own, and the others may have softer PAW files.", "The reference was calculated at its structure as relaxed in r²SCAN+rVV10.", "The remaining notes are on the crystal's structure and ground state.", "r²SCAN can give a metal moments that are too large, or that the real one lacks, and can choose the wrong order.", "r²SCAN puts the magnetic metals Cr, Fe and Co too low in energy beside many of their compounds, so this crystal's energy above the hull may be too high."], "structure": {"cell": {"a": 3.704}, "sites": [["Co", "1a", 0, 0, 0], ["Co", "3c", 0, 0.5, 0.5], ["N", "1b", 0.5, 0.5, 0.5]], "relaxed_in": "r²SCAN", "starting_structure": "a calculated one from the Materials Cloud three-dimensional crystals database, as copied in the data set Massive Atomic Diversity"}, "values": {"binding_energy_from_the_fermi_level_eV": 778.37, "binding_energy_shift_eV": 0.31, "initial_state_part_eV": 0.95, "screening_part_eV": -0.65, "binding_energy_from_the_fermi_level_by_site_eV": {"Co1": 778.5, "Co2": 778.32}, "binding_energy_shift_by_site_eV": {"Co1": 0.44, "Co2": 0.26}, "initial_state_part_by_site_eV": {"Co1": 0.94, "Co2": 0.96}, "screening_part_by_site_eV": {"Co1": -0.5, "Co2": -0.7}, "counted_from": "the Fermi level", "reference_counted_from": "the Fermi level"}, "ground_state": {"method": "r²SCAN", "program": "our DFT code", "energy_above_hull_meV_per_atom": 94, "magnetic_order": "ferromagnetic"}, "notes_on_the_results": {"notes": ["The spins were started in the crystal's ferromagnetic order. The reference, CoTe₂, is calculated with no moments allowed, so any shift includes what the moments themselves do. The calculated moment on Co, if it is real, would split the line into a multiplet. That is left out, since the level is averaged over both spins, so a spectrum's tallest peak may lie elsewhere. The hole changes its atom's valence moment from 2.1 to 0.8 μB at Co1 and from 1.6 to 0.4 μB at Co2. A real line then has satellites, and this is the energy of its best screened part."]}, "run_times": {"this_property": ["VASP, r²SCAN ground state with its core levels, 2 runs: 75 s (5 atoms, 13×13×13 k-mesh, spin-polarised) and 1.9 min (3 atoms, 3,600 k-points) on 16 vCPUs.", "VASP, r²SCAN ΔSCF core-level binding energy from a ground state and a core-hole run, 3 runs: from 18 min (54 atoms, 25 k-points) to 2.3 h (80 atoms, 3×3×3 k-mesh, spin-polarised) on 16 vCPUs (AMD EPYC), summing to 3.7 h.", "Together these used 59 vCPU-hours.", "Its runs, timed or not, include those on its reference."]}}